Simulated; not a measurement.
{"formula": "Sc2Mn3Ni", "space_group": "P6_3/mmc", "property": "magnetic moments under pressure", "method": {"name": "r²SCAN, from cells of slightly less and more volume with the shape and atoms relaxed, at 0 K", "program": "dft", "known_error": "In our tests of r²SCAN on three strongly magnetic metals, the net moment's fall with pressure was within 12% of the measured one in two of them, but three times too small in YFe₂, and in 29 crystals whose d ln m/d ln V was 1 or more, another meta-GGA found no magnetic order in half, and typically differed by a factor of two in the rest."}, "notes": ["r²SCAN can give V, Cr or Mn moments that are too large, or that the real metal lacks, and may then make it far too soft. In one test, on ten metals in which a third or more of the atoms were of those elements and had at least 1 μB, three bulk moduli were 24 to 43% below the measured ones, and the rest within 18%.", "The remaining notes are on the crystal's structure and ground state.", "r²SCAN can give a metal moments that are too large, or that the real one lacks, and can choose the wrong order.", "r²SCAN's large moments on Mn made several metals' volumes over 5% too large in our tests."], "caution": "The crystal's structure or ground state is in some doubt; see the notes after the results.", "values": {"log_moment_slope_with_log_volume": 1.13, "hydrostatic_bulk_modulus_GPa": 79.2}, "structure": {"cell": {"a": 5.141, "c": 8.316}, "sites": [["Sc", "4f", "1/3", "2/3", 0.0609], ["Mn", "6h", 0.8341, 0.6682, 0.25], ["Ni", "2a", 0, 0, 0]], "relaxed_in": "r²SCAN", "starting_structure": "a calculated one from the Alexandria database"}, "ground_state": {"method": "r²SCAN", "program": "dft", "energy_above_hull_meV_per_atom": 27, "magnetic_order": "ferrimagnetic"}, "notes_on_the_results": {"notes": ["With 2% less and more volume (steps of 0.02 in ln V), and the shape and atoms relaxed, in the same magnetic order, the pressure changes by +1.64 and −1.53 GPa, which is a bulk modulus of 79.2 GPa. Each 1% of volume changes a by 0.39% and c by 0.22%.", "The integral of the spin density's size, which is 2.00 μB per atom, changes by −2.30% when squeezed and by +2.20% when stretched, so d ln m/d ln V is 1.13. The net moment changes by 0.000 and +0.005 μB per formula unit.", "The remaining notes are on the crystal's structure and ground state.", "Another structure of this formula, one from Alexandria in space group C2/m, lies 7 meV per atom below the crystal.", "A non-collinear magnetic order, of which none was calculated, is likely to be lower.", "In its magnetic order, a distortion strains the crystal by up to 2.3% and shifts atoms by up to 0.03 Å, which is averaged out in the structure that is given."]}, "run_times": {"this_property": ["r²SCAN relaxation in a fixed cell, 6 runs (12 atoms, 500 k-points, spin-polarised): from 44 s to 86 s (both of those: 2 steps) on 16 vCPUs (Intel Xeon), summing to 6.5 min."]}}